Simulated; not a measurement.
{"formula": "Sc6AsTe3S2", "space_group": "C2/m", "property": "optical response and colour of a metal", "method": {"name": "r²SCAN", "program": "dft", "known_error": "In our tests on 21 metals, its reflectance near 633 nm missed the measured one by 4 percentage points in the median, but by 19 to 28 in copper, TiN and AuAl₂, and in an earlier test by 38 in VN."}, "notes": ["The spectrum is that of independent particles, without local fields or spin–orbit coupling. The free electrons' damping isn't calculated, but taken as 0.1 eV. The transitions between bands are smeared by 0.1 eV, and their lifetimes, which would smooth peaks and dips, are left out.", "A reflectance is a flat surface's at normal incidence, and the colour is that of its mirror reflection in daylight. They and ε are means over polarisations. The film is free-standing and has that mean ε, and the sunlight is AM1.5G. The sphere is far smaller than the wavelength, and a value for a range is a mean over photon energy. The dip is the lowest clear local minimum from 390 to 750 nm, and its place is only rough.", "The lowest plasmon is taken as the first energy at which ε₁ rises through zero with an ε₂ under 2, or under 5 if that zero is sharp. The strongest peak of energy loss can lie far higher. Over 8 eV ε₁ often grazes zero, so the plasmon can be many eV wide, and another zero could have counted. Its energy hasn't been tested against measurement."], "structure": {"cell": {"a": 6.771, "b": 11.725, "c": 6.978, "beta": 108.85}, "sites": [["Sc", "4i", 0.2727, 0, 0.7974], ["Sc", "8j", 0.238, 0.1698, 0.2041], ["As", "2a", 0, 0, 0], ["Te", "2d", 0, 0.5, 0.5], ["Te", "4h", 0, 0.1649, 0.5], ["S", "4g", 0, 0.3331, 0]], "relaxed_in": "r²SCAN", "starting_structure": "a calculated one from the Alexandria database"}, "values": {"unscreened_plasma_energy_of_free_electrons_eV": 2.74, "least_unscreened_plasma_energy_over_polarisations_eV": 1.6, "polarisation_of_plasmon_and_onset": "in the direction in which the crystal conducts best", "lowest_plasmon_eV": 17.73, "interband_onset_eV": null, "reflectance_percent": {"450 nm": 26, "550 nm": 33, "633 nm": 41, "650 nm": 42}, "permittivity_at_633_nm": {"ε1": 1.0, "ε2": 12}, "dip_in_reflectance": {"wavelength_nm": 460, "reflectance_percent": 26}, "interband_ε2": {"0.5 eV": 44, "0.75 eV": 21, "1 eV": 7.5, "1.25 eV": 6.5, "1.5 eV": 9.8, "2 eV": 11, "3 eV": 6.4, "5 eV": 7.8}, "colour_CIELAB": {"L*": 65, "a*": 7, "b*": 10, "C*": 12}, "sunlight_absorbed_by_an_opaque_piece_percent": 56, "daylight_through_a_10_nm_film_percent": 47, "width_of_hyperbolic_range_eV": 0.54, "absorption_of_a_small_sphere_in_water_um2_per_um3": {"400 to 700 nm": 18, "700 to 1350 nm": 11}, "mean_interband_ε2_from_800_to_2500_nm": 15}, "ground_state": {"method": "r²SCAN", "program": "dft", "energy_above_hull_meV_per_atom": 51, "magnetic_order": "none"}, "notes_on_the_results": {"notes": ["The free electrons' plasma energy is 2.74 eV (3.2 along b, 3.1 at 3° from a and 1.6 nearly perpendicular to the ab plane). The plasmon is given for light polarised in the direction in which the crystal conducts best. That polarisation's ε₁ first rises through zero at 1.52 eV, but with an ε₂ of 6.9 that is too damped to count as a plasmon. The lowest zero that is sharp, or has little loss, is the plasmon at 17.73 eV.", "Up to 8 eV, the mean ε₂ of the transitions between bands has local peaks of 14 at 1.8 eV and 9.5 at 4.0 eV. For light polarised in the direction in which the crystal conducts best, the ε₂ of the transitions between bands is already over 1 at 0.3 eV, the lowest energy that is looked at, so no onset is given. A clear window, in which it stays under 1 just above the plasmon, is looked for only where the plasmon lies under 5 eV.", "At 633 nm, by axis, ε is 0.61 + 15i at 24° from c, 0.97 + 7.7i along b and 1.5 + 14i at 43° from a. Depending on the polarisation, the reflectance runs from 35 to 54%, a contrast of 19 points.", "Between 0.5 and 5 eV, a small sphere of it in water absorbs with its most prominent peak at 2.24 eV, where its cross-section for each volume is 22 μm² per μm³ and ε is 1.5 + 5.6i for the polarisation that absorbs most. By 5 eV that cross-section has risen further, to 48. The sphere's plasmon needs ε₁ near −3.5 and a small ε₂.", "From 0.69 eV to 1.23 eV the crystal is hyperbolic: ε₁ is negative for one polarisation and positive for another, and in both larger in size than ε₂. The loss matters least at 0.96 eV, where ε is −21 + 11i along b and 15 + 4.9i perpendicular to the ab plane. Its lower end is set by the negative ε₁, and just beyond it ε is −44 + 44i along b. Its upper end is set by the negative ε₁, and just beyond it ε is −6.5 + 6.6i along b."]}, "run_times": {"this_property": ["r²SCAN single point with independent-particle optics (12 atoms, 240 k-points, 176 bands, k·p interpolation between the k-points): 73 s on 16 vCPUs (AMD EPYC)."]}}